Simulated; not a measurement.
{"formula": "Na2TlHgF8", "space_group": "P-1", "property": "relaxed structure and formation energy", "method": {"name": "r²SCAN", "program": "dft", "known_error": "On oxides and halides in our tests, it missed measured formation enthalpies by 0.07 eV per atom and volumes by 1% on average. Its competing phases and elements may have used any of our builds. Put on one zero, their energies agreed within 0.13 meV per atom in nine of ten, but about one magnetic run in fifty ended in another state."}, "notes": ["A learned potential took the relaxation's first steps, and DFT finished it. No distortion of lower symmetry was looked for, except any that an order of spins or orbitals brings, so the crystal may be unstable against one.", "The values with spin–orbit coupling rest on a further run, with no atom moved and the spins started along c. All the others leave it out.", "The hull is built from a list of measured and predicted phases of these elements, in the same method. Most of those were relaxed by a learned potential and then loosely by DFT, which in a few left the potential's cell as it was.", "Without spin–orbit coupling, which lowers free atoms of Tl, Pb, Bi and Po, the cohesive energy is too high.", "A label such as F1 counts that element's sites, in the structure's order.", "The formation energy is relative to bcc Na, hcp Tl, solid Hg and F₂ molecules.", "Our list of phases has no other structure of this formula, so none was compared.", "Its gap is called direct or indirect in the zone of the magnetic cell, which is twice as large as the crystal's primitive cell and folds its bands.", "r²SCAN can choose the wrong magnetic order, or give one to a crystal that really has none."], "caution": "Some of these results are doubtful; see the notes after them.", "structure": {"cell": {"a": 3.817, "b": 5.436, "c": 7.824, "alpha": 84.88, "beta": 89.66, "gamma": 86.32}, "sites": [["Na", "2i", 0.4992, 0.4996, 0.7545], ["Tl", "1a", 0, 0, 0], ["Hg", "1b", 0, 0, 0.5], ["F", "2i", 0.0257, 0.2553, 0.7794], ["F", "2i", 0.0375, 0.2211, 0.2694], ["F", "2i", 0.4398, 0.7584, 0.4806], ["F", "2i", 0.4872, 0.7664, 0.9729]], "relaxed_in": "r²SCAN", "before_relaxation": {"source": "a calculated one from the Alexandria database", "space_group": "P-1", "cell": {"a": 3.872, "b": 5.549, "c": 8.071, "alpha": 84.63, "beta": 89.5, "gamma": 86.39}, "sites": [["Na", "2i", 0.4991, 0.5004, 0.755], ["Tl", "1a", 0, 0, 0], ["Hg", "1b", 0, 0, 0.5], ["F", "2i", 0.0243, 0.2555, 0.7845], ["F", "2i", 0.0353, 0.2221, 0.2717], ["F", "2i", 0.4408, 0.7571, 0.4778], ["F", "2i", 0.4868, 0.7684, 0.9697]]}}, "values": {"formation_energy_eV_per_atom": -2.121, "energy_above_hull_meV_per_atom": 21, "cohesive_energy_eV_per_atom": 3.1, "band_gap_eV": 0.98, "gap_is_direct": false, "least_direct_gap_eV": 1.01, "density_g_per_cm3": 6.2, "volume_Å3_per_atom": 13.45, "magnetic_order": "antiferromagnetic", "kind_of_order_is_decided_in_this_method": false, "net_moment_μB_per_formula_unit": 0.0, "formation_energy_with_spin_orbit_eV_per_atom": -2.114, "band_gap_with_spin_orbit_eV": 0.94, "dimensions_of_bonding": 3, "is_polar": false, "nearest_neighbours_Å": {"Hg–F": 2.08, "Tl–F": 2.12, "Na–F": 2.31}, "neighbours": {"Na": "8 F at 2.31 to 2.47 Å [NaF₈ cube]", "Tl": "8 F at 2.12 to 2.53 Å [TlF₈ cube]", "Hg": "8 F (4 at 2.08 to 2.09 and 4 at 2.59 to 2.70 Å) [HgF₄ square, angles 80 to 100°]", "F1": "1 Tl at 2.12 Å, 2 Na at 2.31 and 2.34 Å and 1 Hg at 2.70 Å", "F2": "1 Hg at 2.09 Å, 2 Na at 2.40 and 2.47 Å and 1 Tl at 2.53 Å", "F3": "2 Hg at 2.08 and 2.59 Å and 2 Na at 2.41 and 2.46 Å", "F4": "2 Tl at 2.20 and 2.42 Å and 2 Na at 2.34 and 2.47 Å"}, "shortest_distances_of_other_pairs_Å": {"Na–Tl": 3.63, "Na–Hg": 3.66, "Na–Na": 3.82, "Tl–Tl": 3.82, "Hg–Hg": 3.82, "Tl–Hg": 3.91}, "lowest_mixture_of_other_formulas": [{"formula": "NaHgF4", "space_group": "I4/mcm", "share_of_atoms": 0.5, "formation_energy_eV_per_atom": -1.907, "structure_is_by_analogy": true}, {"formula": "NaTlF4", "space_group": "P4/mmm", "share_of_atoms": 0.5, "formation_energy_eV_per_atom": -2.377, "structure_is_by_analogy": true}], "energy_above_that_mixture_meV_per_atom": 21}, "notes_on_the_results": {"notes": ["Through its 8 F, Na shares edges with 4 Na, 4 Tl and 4 Hg. Through its 8 F, Tl shares edges with 8 Na, 2 Tl and 2 Hg. Through its 8 F, Hg shares edges with 8 Na, 2 Tl and 2 Hg.", "The magnetic order is undecided, since the lowest states are too close to rank with confidence.", "The gap depends on the order: in r²SCAN and on the same k-points, another state, with a net moment of 1.0 μB per formula unit, has a gap that is 0.12 eV narrower.", "At its size, the gap in r²SCAN is typically 20 to 40% too narrow, by our tests, and can be under half the real one."]}, "run_times": {"relaxation_and_ground_state": ["The learned potential PET-MAD, first guess at the structure, which DFT may not use (12 atoms): 10 s on 4 vCPUs (Intel Xeon).", "r²SCAN single point, 2 runs (12 atoms): 11 s (80 k-points, light settings) and 20 s (60 k-points, spin-polarised) on 4 vCPUs (Intel Xeon).", "r²SCAN single point, 15 runs (spin-polarised): from 4 s (24 atoms, 45 k-points, light settings) to 25 s (12 atoms, 256 k-points) on 16 vCPUs, summing to 2.9 min.", "r²SCAN relaxation (12 atoms, 120 k-points, spin-polarised, 7 steps): 27 s on 16 vCPUs (Intel Xeon).", "r²SCAN single point with band energies, 3 runs (24 atoms, spin-polarised): from 19 s (48 k-points, bands at 14 k-points) to 70 s (120 k-points, bands at 226 k-points) on 16 vCPUs (Intel Xeon), summing to 2.1 min.", "r²SCAN+SOC single point with band energies (24 atoms, 48 k-points, bands at 14 k-points): 63 s on 16 vCPUs (Intel Xeon).", "Together these used 1.8 vCPU-hours."]}}